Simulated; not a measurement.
{"formula": "GaAlP2", "space_group": "R3m", "property": "point defect", "of": {"defect": "Ho on Ga's site"}, "method": {"name": "HSE06 supercell at one k-point, with the atoms held where r²SCAN left them after a search in PBEsol, and corrected for its size, with the 4f electrons of Ho held in the core, as many as Ho³⁺ has", "program": "VASP 6.6.1, with our DFT code for the band gap and the permittivities, and pydefect 0.10.1 for the correction", "known_error": "This sort of defect wasn't checked systematically, but donors' levels deeper than 0.1 eV were 0.3 eV from measured ones on average, and anion vacancies' 0.5 eV; any level at which the 4f shell of Ho gains or loses an electron is missing, and so is any charge that needs one."}, "notes": ["Charges from +2 to −4 were calculated, in a supercell of 48 atoms whose images lie 10.2 Å apart. There, at one mean-value k-point, away from Γ, VASP relaxed 20 defect structures with PBEsol, and then, with r²SCAN, the best at each charge that the defect held. A relaxation stops, often at its first step in the second functional, once it is predicted to gain under 4 meV more in the first or 8 meV in the second, and that gain is counted. One that runs out of steps may have up to 50 meV left. The size correction (after Kumagai and Oba) uses a static permittivity of 10.4 to 10.5 by axis.", "The 4f electrons of Ho are held in the core, so any band edge, level or trapping that they would bring is left out.", "An electron that might trap itself beside it wasn't sought. Only the nearest neighbours are listed, so longer bonds may be left out.", "The remaining notes are on the crystal's structure and ground state.", "The gap in r²SCAN is typically 20 to 30% too narrow, by our tests."], "values": {"host_band_gap_eV": 2.26, "stable_charges": [0], "transition_levels": []}, "structure": {"cell": {"a": 3.866, "c": 18.936}, "sites": [["Ga", "3a", 0, 0, 0], ["Al", "3a", 0, 0, 0.4997], ["P", "3a", 0, 0, 0.125], ["P", "3a", 0, 0, 0.6249]], "relaxed_in": "r²SCAN", "starting_structure": "a guess, made by putting other elements into another crystal's structure, and relaxing or resizing it with learned potentials"}, "ground_state": {"method": "r²SCAN", "program": "our DFT code", "energy_above_hull_meV_per_atom": 3, "magnetic_order": "none"}, "notes_on_the_results": {"notes": ["VASP then ran HSE06 on two of the defect's structures and on the perfect cell, with the atoms held. Those are the states that were stable in r²SCAN or might become so, and the hybrid hasn't tested any other charge. The valence-band top is the perfect cell's highest level, moved by r²SCAN's step from its k-point to the true top, and the gap of 2.3 eV is HSE06's by our DFT code.", "The defect is neutral at every Fermi level, with no level found in the gap. No positive state was found to be stable in the gap. No negative state was found to be stable in the gap (though the crossing (0/−1) lies only 0.23 eV inside the conduction band).", "Counting from the valence-band top, the study from r²SCAN's energies, in the same gap, has no level in the gap.", "At a charge of 0, it has 4 P at 2.64 Å, where Ga had 4 P at 2.37 Å."]}, "run_times": {"this_property": ["Our DFT code, r²SCAN single point (4 atoms, 108 k-points): 4 s on 4 vCPUs (AMD EPYC).", "Our DFT code, HSE06 single point with band energies (4 atoms, 108 k-points, bands at 1 k-point): 13 s on 16 vCPUs (AMD EPYC).", "Our DFT code, r²SCAN single point with band energies (4 atoms, 256 k-points, bands at 4 k-points): 3 s on 4 vCPUs (AMD EPYC).", "Our DFT code, r²SCAN DFPT Γ-point phonons, permittivity and Born charges with their ground state (4 atoms, 196 k-points, further k-points of its own for the field's response): 23 s on 4 vCPUs (AMD EPYC).", "pydefect, finite-size charge corrections, 24 runs: 1 to 3 s each on 4 vCPUs, summing to 43 s.", "Its runs, timed or not, include those on the perfect crystal, and the semilocal search for the defect's structures."]}}